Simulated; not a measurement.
{"formula": "KZnBe3F9", "space_group": "P-6c2", "property": "band gap", "method": {"name": "HSE06, without phonons or spin–orbit coupling, but for the values that name the coupling", "program": "dft"}, "structure": {"cell": {"a": 6.566, "c": 9.635}, "sites": [["K", "2a", 0, 0, 0], ["Zn", "2c", "1/3", "2/3", 0], ["Be", "6k", 0.4475, 0.0555, 0.25], ["F", "6k", 0.4237, 0.2833, 0.25], ["F", "12l", 0.0822, 0.4094, 0.1182]], "relaxed_in": "r²SCAN", "starting_structure": "a measured one from the Crystallography Open Database"}, "values": {"band_gap_eV": 8.79, "gap_type": "indirect, but nearly direct", "valence_top_at": "K", "conduction_bottom_at": "Γ", "least_direct_gap_eV": 8.82, "least_direct_gap_at": "Γ", "band_gap_with_spin_orbit_eV": 8.78}, "ground_state": {"method": "r²SCAN", "program": "dft", "energy_above_hull_meV_per_atom": 0, "band_gap_eV": 7.02, "magnetic_order": "none"}, "notes_on_the_results": {"notes": ["The gap with spin–orbit coupling is HSE06's, less the 0.01 eV that the coupling takes from the gap in r²SCAN on this structure."], "on_the_method": {"known_error": "In our tests on 19 halides to which it gave over 6 eV, HSE06 was 2 eV narrower than the measured gap on average."}}, "run_times": {"this_property": ["HSE06 single point with band energies (28 atoms, 18 k-points, bands at 2 k-points): 28 s on 16 vCPUs (AMD EPYC).", "r²SCAN+SOC single point with band energies (28 atoms, 48 k-points, with a search for the band edges over many further k-points): 72 s on 16 vCPUs (AMD EPYC).", "Together these used 27 vCPU-minutes.", "Of these, the runs added for a study of the band edges with spin–orbit coupling (methods run: r²SCAN+SOC) used 19 vCPU-minutes.", "A calculation may also rest on runs that weren't added for it."]}}